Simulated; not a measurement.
{"formula": "TiNi4Ir", "space_group": "C2/m", "property": "relaxed structure and formation energy", "method": {"name": "r²SCAN", "program": "dft", "known_error": "On magnetic metals in our tests, it missed measured formation enthalpies by 0.08 eV per atom and volumes by 2% on average. Its competing phases and elements may have used any of our builds. Put on one zero, their energies agreed within 0.13 meV per atom in nine of ten, but about one magnetic run in fifty ended in another state."}, "notes": ["A learned potential took the relaxation's first steps, and DFT finished it. No distortion of lower symmetry was looked for, except any that an order of spins or orbitals brings, so the crystal may be unstable against one.", "The values with spin–orbit coupling rest on a further run, with no atom moved and the spins started along c. All the others leave it out.", "The hull is built from a list of measured and predicted phases of these elements, in the same method. Most of those were relaxed by a learned potential and then loosely by DFT, which in a few left the potential's cell as it was.", "In our tests the cohesive energies of 22 transition metals missed by 0.4 eV per atom on average, and a compound carries its elements' errors in proportion.", "The states at the Fermi level are averaged over about 0.1 eV.", "A label such as Ni1 counts that element's sites, in the structure's order.", "The formation energy is relative to ω-Ti (lower in r²SCAN than its usual form), ferromagnetic fcc Ni and fcc Ir.", "Our list of phases has no other structure of this formula, so none was compared."], "caution": "Some of these results are doubtful; see the notes after them.", "values": {"formation_energy_eV_per_atom": -0.308, "energy_above_hull_meV_per_atom": 83, "cohesive_energy_eV_per_atom": 5.38, "band_gap_eV": 0.0, "states_at_fermi_level_per_eV_per_atom": 0.82, "unenhanced_sommerfeld_coefficient_mJ_per_K2_per_mol_of_atoms": 1.93, "density_g_per_cm3": 11.15, "volume_Å3_per_atom": 11.79, "magnetic_order": "ferromagnetic", "kind_of_order_is_decided_in_this_method": false, "net_moment_μB_per_formula_unit": 0.58, "formation_energy_with_spin_orbit_eV_per_atom": -0.313, "band_gap_with_spin_orbit_eV": 0.0, "dimensions_of_bonding": 3, "is_polar": false, "nearest_neighbours_Å": {"Ni–Ir": 2.51, "Ni–Ni": 2.51, "Ti–Ni": 2.55}, "neighbours": {"Ti": "10 Ni (2 at 2.55, 4 at 2.56 and 4 at 2.57 Å) and 2 Ir at 2.57 Å [cuboctahedron]", "Ni1": "7 Ni (2 at 2.52, 2 at 2.55 and 3 at 2.57 Å), 2 Ir at 2.55 Å and 3 Ti (1 at 2.55 and 2 at 2.56 Å) [cuboctahedron]", "Ni2": "7 Ni at 2.51 to 2.64 Å, 3 Ir (1 at 2.51 and 2 at 2.58 Å) and 2 Ti at 2.57 Å [cuboctahedron]", "Ir": "10 Ni (2 at 2.51, 4 at 2.55 and 4 at 2.58 Å) and 2 Ti at 2.57 Å [cuboctahedron]"}, "lowest_mixture_of_other_formulas": [{"formula": "TiNi2Ir", "space_group": "P4/mmm", "share_of_atoms": 0.667, "formation_energy_eV_per_atom": -0.587, "structure_is_from": "Alexandria"}, {"formula": "Ni", "share_of_atoms": 0.333}], "energy_above_that_mixture_meV_per_atom": 83}, "structure": {"cell": {"a": 4.424, "b": 7.673, "c": 4.397, "beta": 108.63}, "sites": [["Ti", "2a", 0, 0, 0], ["Ni", "4g", 0, 0.3327, 0], ["Ni", "4h", 0, 0.1723, 0.5], ["Ir", "2d", 0, 0.5, 0.5]], "relaxed_in": "r²SCAN", "before_relaxation": {"source": "a calculated one from the Alexandria database", "space_group": "C2/m", "cell": {"a": 4.466, "b": 7.756, "c": 4.442, "beta": 108.59}, "sites": [["Ti", "2a", 0, 0, 0], ["Ni", "4g", 0, 0.333, 0], ["Ni", "4h", 0, 0.1718, 0.5], ["Ir", "2d", 0, 0.5, 0.5]]}}, "notes_on_the_results": {"notes": ["The magnetic order is undecided, since the lowest states are too close to rank with confidence. DFT often gives a metal weak moments that the real one lacks, so this one's may not be real.", "Its states at the Fermi level have no value with spin–orbit coupling, since the ground state and the further runs with it and without it don't all have the same net moment, which may or may not be the coupling's doing.", "The moments vanish in a run with spin–orbit coupling, so the magnetic order that is given may exist only without it."]}, "run_times": {"relaxation_and_ground_state": ["The learned potential PET-OMat, first guess at the structure, which DFT may not use (6 atoms): 12 s on 4 vCPUs (AMD EPYC).", "r²SCAN single point, 7 runs (6 atoms): from 11 s (8×8×8 k-mesh, light settings) to 28 s (8×8×8 k-mesh, spin-polarised, light settings) on 4 vCPUs (AMD EPYC), summing to 2.4 min.", "r²SCAN single point, 12 runs (spin-polarised): from 14 s to 31 s (both of those: 12 atoms, 256 k-points, light settings) on 16 vCPUs (AMD EPYC), summing to 4.0 min.", "r²SCAN relaxation, 3 runs (6 atoms): from 15 s (525 k-points, spin-polarised, 5 steps) to 24 s (11×11×11 k-mesh, spin-polarised, 4 steps) on 16 vCPUs (AMD EPYC), summing to 55 s.", "r²SCAN single point with band energies, 2 runs (6 atoms, 11×11×11 k-mesh, spin-polarised): 22 s (bands at 423 k-points) and 23 s (bands at 424 k-points) on 16 vCPUs (AMD EPYC).", "r²SCAN single point with density of states (6 atoms, 294 k-points, 2,352-point k-mesh for the density of states, spin-polarised): 8 s on 16 vCPUs (AMD EPYC).", "r²SCAN+SOC single point with density of states, 2 runs (6 atoms, 294 k-points, 2,352-point k-mesh for the density of states): 43 to 46 s each on 16 vCPUs (AMD EPYC).", "r²SCAN+SOC single point with density of states (6 atoms, 294 k-points, 2,352-point k-mesh for the density of states): 5.0 min on 16 vCPUs (AMD EPYC).", "Together these used 3.5 vCPU-hours."]}}